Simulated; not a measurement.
{"formula": "PbGaBrCl4", "space_group": "C2/m", "property": "orbital make-up of the electronic states", "method": {"name": "r²SCAN+rVV10, with Löwdin's projections of the states", "program": "our DFT code", "known_error": "In our tests on 61 crystals, our DFT code and VASP agreed within 0.05 eV on a centre and 1 point on a share nine times in ten, but another choice of orbitals often changes a share by 10 to 60% of itself, and typically moves a centre by 0.1 eV, or by 0.3 for an early metal's d and 0.7 for a metal's p."}, "notes": ["Our DFT code projects the states on free atoms' orbitals, made orthogonal by Löwdin's method, and our own script averages over energy, so counts and shares are approximate.", "A shell's centre is the mean energy of the middle 80% of its filled states, over all its element's atoms, and its marks are the means around their 10% and 90% points. Its count includes its share of the bonds, so a formally empty shell has one too.", "Energies are from the valence-band top, and states are counted down to −17 eV. A shell may have gaps between its marks, so its centre is a mean and needn't be a level. Weight in a distant band can pull a mark far out, and the centre too.", "The shares of the highest filled and the lowest empty state are means over any states that are degenerate with them. Those within 0.3 eV can differ, since a flatter band nearby can outweigh that state.", "The rest of the states lies in shells that aren't named, such as most elements' outer s, or in no orbital, as between the atoms.", "These states are calculated without spin–orbit coupling, which would split Br 4p and Pb 6p.", "The remaining notes are on the crystal's structure and ground state.", "Without spin–orbit coupling, the gap in r²SCAN+rVV10 of a halide of Tl or Pb is typically about 10% too narrow.", "With spin–orbit coupling a gap in r²SCAN+rVV10 is usually too narrow, so it needn't be nearer the real one than the gap without."], "structure": {"cell": {"a": 11.52, "b": 9.194, "c": 9.511, "beta": 112.37}, "sites": [["Pb", "4i", 0.0629, 0, 0.2388], ["Ga", "4i", 0.3556, 0, 0.6519], ["Br", "4i", 0.1734, 0, 0.0205], ["Cl", "4i", 0.1583, 0, 0.6242], ["Cl", "4i", 0.3439, 0, 0.4173], ["Cl", "8j", 0.0372, 0.3165, 0.2144]], "relaxed_in": "r²SCAN+rVV10", "starting_structure": "a calculated one from the Alexandria database"}, "values": {"filled_shells": {"Pb 6s": {"electrons_per_atom": 2.0, "centre_eV": -5.96, "lower_mark_eV": -7.6, "upper_mark_eV": -0.5}, "Pb 6p": {"electrons_per_atom": 1.3, "centre_eV": null, "lower_mark_eV": null, "upper_mark_eV": -0.6}, "Ga 4s": {"electrons_per_atom": 0.8, "centre_eV": -8.41, "lower_mark_eV": -15.2, "upper_mark_eV": -5.5}, "Ga 4p": {"electrons_per_atom": 1.5, "centre_eV": null, "lower_mark_eV": null, "upper_mark_eV": -2.7}, "Br 4p": {"electrons_per_atom": 5.4, "centre_eV": -0.79, "lower_mark_eV": -2.7, "upper_mark_eV": -0.3}, "Cl 3p": {"electrons_per_atom": 5.4, "centre_eV": -2.1, "lower_mark_eV": -4.3, "upper_mark_eV": -1.1}}, "shares_within_0.3_eV_of_the_valence_band_top_percent": {"Br 4p": 52, "Cl 3p": 26, "Pb 6s": 15, "Pb 6p": 6, "the rest": 1}, "shares_within_0.3_eV_of_the_conduction_band_bottom_percent": {"Pb 6p": 45, "Ga 4s": 22, "Cl 3p": 15, "Br 4p": 3, "Ga 4p": 2, "the rest": 13}, "shares_of_the_highest_filled_state_percent": {"Br 4p": 49, "Cl 3p": 28, "Pb 6s": 16, "Pb 6p": 5, "the rest": 1}, "shares_of_the_lowest_empty_state_percent": {"Pb 6p": 48, "Ga 4s": 22, "Cl 3p": 14, "Ga 4p": 2, "Br 4p": 1, "the rest": 13}}, "ground_state": {"method": "r²SCAN+rVV10", "program": "our DFT code", "energy_above_hull_meV_per_atom": 43, "magnetic_order": "none"}, "notes_on_the_results": {"notes": ["Part of Pb 6p lies far down, among the s bands, which pull its lower mark down to −13.9 eV, and can pull its centre too, which comes out at −3.65 eV, so neither is given as a value.", "Part of Ga 4p lies far down, among the s bands, which pull its lower mark down to −15.2 eV, and can pull its centre too, which comes out at −7.50 eV, so neither is given as a value."]}, "run_times": {"this_property": ["Our DFT code, r²SCAN+rVV10 single point with density of states (14 atoms, 48 k-points, 448-point k-mesh for the density of states): 48 s on 16 vCPUs (Intel Xeon)."]}}